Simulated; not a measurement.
{"formula": "Ac3FeO6", "space_group": "Cmc2_1", "property": "a calculation that gave no result", "of": {"calculation": "magnetocrystalline anisotropy", "settings": {"functional": "r2SCAN", "self-consistent": false}}, "method": {"name": "magnetocrystalline anisotropy, for the crystal as relaxed in r²SCAN+U (U = 2.5 eV on Fe)", "program": "dft"}, "notes": ["The remaining notes are on the crystal's structure and ground state.", "In our tests on oxides, the gap in r²SCAN with a U missed measured ones by 0.5 eV on average, and was about as often too wide as too narrow.", "r²SCAN+U can choose the wrong magnetic order, or give one to a crystal that really has none."], "structure": {"cell": {"a": 9.727, "b": 12.24, "c": 5.876}, "sites": [["Fe", "4a", 0, 0.1917, 0], ["Ac", "4a", 0, 0.3936, 0.4288], ["Ac", "8b", 0.1935, 0.108, 0.4624], ["O", "4a", 0, 0.0483, 0.1236], ["O", "4a", 0, 0.2135, 0.6802], ["O", "8b", 0.1489, 0.2585, 0.1594], ["O", "8b", 0.1588, 0.4898, 0.6984]], "relaxed_in": "r²SCAN+U (U = 2.5 eV on Fe)", "starting_structure": "a calculated one from the Alexandria database"}, "ground_state": {"method": "r²SCAN+U", "program": "dft", "energy_above_hull_meV_per_atom": 21, "magnetic_order": "ferromagnetic"}, "notes_on_the_results": {"notes": ["The anisotropy is not settled, since the spins' response to spin–orbit coupling comes out unstable in second variation. Self-consistent runs, which don't need that response, weren't made. An unstable response may be the method's fault, or the calculated collinear order may be no minimum."]}, "run_times": {"this_calculation": ["r²SCAN single point with force-theorem magnetic anisotropy, stopped by an error, 3 runs (20 atoms, 36 k-points, spin-polarised): 2.6 to 4.6 min each on 16 vCPUs (Intel Xeon), summing to 11 min.", "r²SCAN single point (20 atoms, 36 k-points, spin-polarised): 1.8 min on 4 vCPUs (Intel Xeon).", "pymatgen, Ewald sums of magnetic dipoles: 1 s on 4 vCPUs (AMD EPYC).", "Together these used 3.0 vCPU-hours."]}}